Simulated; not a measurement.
{"title": "A matched pair for the selective deposition of Mo: Mo(cht)(CO)₃, with Si(nPr)(OMe)₃ as the inhibitor, on Mo(110) and on Si₃N₄", "precursor": "Mo(cht)(CO)₃ [tricarbonyl(cycloheptatriene)molybdenum]", "inhibitor": "Si(nPr)(OMe)₃ [trimethoxy(propyl)silane]", "co-reactant": "H₂ [hydrogen]", "series": ["Selective deposition: each precursor, after Si(nPr)(OMe)₃ [trimethoxy(propyl)silane], on two surfaces. The first is bare Mo(110), and the second is amorphous Si₃N₄ with 4.3 NH₂ and 4.3 NH per nm²", "Selective deposition: Mo(cht)(CO)₃ [tricarbonyl(cycloheptatriene)molybdenum], after each inhibitor, on two surfaces. The first is bare Mo(110), and the second is amorphous Si₃N₄ with 4.3 NH₂ and 4.3 NH per nm²"], "method": "Plane-wave PAW DFT, on periodic slabs. Learned potentials quenched any glass and proposed the poses and paths, and r²SCAN+rVV10 refined the lowest, so it gives the structures, bond lengths and charges. The other functionals' energies are single points on those structures, with hybrids only where the slab has a gap. A lower pose or path may exist, and only a few sorts of first reaction were searched. On a layer those were up to three sorts at what is left of the surface, and one attack on the inhibitor.", "known_errors": "Such calculations failed our test of whether they predict a measured selectivity. A kinetic rule, which we fixed beforehand, turned their energies into a call of growth on one surface, on the other, or with no selectivity. It was right for 22 of 50 published cases (44%), where always saying “no selectivity” is right for 25. Of the 25 selective cases it got 6 and had 3 backwards, and it called 9 of the other 25 selective. Where all the functionals agreed it was right for 19 of 38. On 24 further cases it got 11, as does that same guess. This tests the slabs, the energies and that rule together, and says nothing of any one energy's accuracy. The simpler comparisons of rates that are given here weren't tested themselves, and neither they nor the methods' agreement should be read as a forecast of whether or where a film grows. Each surface is one small, ideal patch, which is taken to stay as it is. A rate is that of the most reactive site that was found, however scarce, so a face with few such sites can seem as reactive as one with many. Steps, grain boundaries, dirt, later reactions, the precursor's decomposition in the gas and the growth of nuclei are left out, so a ratio of first steps' rates isn't a film's selectivity. This method's transition states missed our check against measurements: r²SCAN+rVV10 put 18 of 19, mostly of small molecules on silicon and metals, lower against the gas than experiments do, and was off by 0.38 eV on average (76% of their mean size, or 3.7 decades in a rate at 250 °C), and rev-vdW-DF2 by 0.30 eV (59%). A second check judged r²SCAN+rVV10's mean errors by pass marks that we fixed beforehand. Its measurements are mostly of small molecules, and its desorptions mostly of weakly bound ones, near 200 K. The 55 free-energy barriers to desorption from metals were 22% off, mostly too high, which passes, but is no better than guessing one value for all (rev-vdW-DF2 was 30% off, mostly too low, and misses). Without Au and Ag r²SCAN+rVV10's error is 32%, which would miss. The 31 on bare oxides and graphite were 18% off, which passes (rev-vdW-DF2 was 29% off, and misses). The 20 prefactors of desorption were 1.5 decades off, mostly too high, which only just passes, but is no better than guessing one value for all. The 16 free-energy barriers to a first reaction on metals were 26% off, mostly too low, which misses (rev-vdW-DF2 was 26% off, mostly too low, and misses). The 14 free-energy barriers to a layer's decomposition on metals were 51% off, mostly too high, which misses, and is no better than guessing one value for all (rev-vdW-DF2 was 50% off, and misses). The worst was four times too high, in a perfect layer that left its fragments no free site, and 3 more layers gave no value. The 10 chances that a precursor reacts at a collision were 4.2 decades off, too high in 8, which misses, and is no better than guessing one value for all (rev-vdW-DF2 was 4.0 decades off, too high in 8, and misses). About half of those references are our estimates from the dose that saturates a face, whereas the calculation is for its best site. The 12 chances that H₂ or CH₄ reacts at a collision with a metal were 1.6 decades off, too high in 12, which passes (rev-vdW-DF2 was 1.0 decades off, too high in 10, and passes). The 43 full layers' densities were 27% off, which misses. On metals the outcome was right for 42 of 43 molecules that react on heating, and 18 of 27 that leave whole, which misses. Another 5 of its slowest cases hadn't ended. No rate was checked for a precursor of Mo, Ru or Hf, on a native oxide, or for any precursor on a layer. The Si₃N₄ slab isn't in its lowest form. The values here count from the slab as it was prepared, unless they say otherwise.", "definitions": "Energies are electronic ones, in eV, with no zero-point term. A binding energy, a top and a reaction energy count from the surface and the molecule apart, and are negative where they lie lower. A reaction's top is its highest saddle, or what stands in for one, and its products may lie higher still. Its barrier is that top above the whole molecule's bound state, as it's given. No barrier was searched between that state and the gas or a path's start, so the desorption barrier is taken as the binding's size. A reaction's values are those of the site where its path was followed, and its product may lie lower at another. A table of the fastest reaction's rates takes each method's own fastest at each temperature. But on a layer each reaction's way in from the gas was followed too, and gives the top where it's the harder step. A layer's loss counts from the intact layer, with any co-reactant apart. It's that of one of the better-held molecules, so a weaker one may go sooner, and the last ones later. A method that has no value for it is given r²SCAN+rVV10's in the fates. Those and the uptakes are a freshly dosed layer's, before any co-reactant. A star marks what is bound to the surface, and ·H a molecule or ligand that has taken up a hydrogen.", "rates": {"about": "Rates are by transition-state theory, from each named method's energies on r²SCAN+rVV10's structures, with a value for each temperature. The spread is the range of the methods' logarithms. rev-vdW-DF2 and optB88-vdW are close kin, so their agreement shows little. Gases are ideal, with their translation, rigid rotation, symmetry number and spin. Calculated vibrations are r²SCAN+rVV10's harmonic ones, of the whole molecule and of the surface's light atoms that it engages. A small imaginary one counts as real, and any under 50 cm⁻¹ is raised to that. Estimated vibrations come from a rule of ours, which turns a gas's rigid motions into soft vibrations and is fitted to calculated ones, so their prefactors are only typical ones. On 919 calculated states, most of them outside that fit, it misses the free energy's thermal part by 12% on average (about 13-fold in a rate at 280 °C), and by far more with bulky ligands, so it's shifted to match a like calculated state where there is one. For a bulky precursor that is bonded or reacting on an insulator's layer, that shift instead comes from fits of ours to how tightly its structure is held, made on about 4,000 calculated states. With each face left out in turn, they miss those states' thermal part by 5% on average (about threefold in a rate at 250 °C). They're less sure in the most crowded states, and at a top that is no saddle. On a conductor's layer the same fits are used, and are less sure, since they were made on insulators. They're corrected there by half of their mean miss on the clean face, for that precursor or else for others. Every site is taken to cover 0.2 nm², to match the calculated one, to ignore its neighbours and to trap each molecule that strikes it while it's empty. Desorption follows from that by detailed balance. “At once” marks a constant over kT/h, about 10¹³ s⁻¹, where this theory fails and no spread is given. A reaction's rate is how fast an unreacted site is converted for good, if that were its only reaction. A product can fall back until its by-product leaves, or until a further step uses it up, which is assumed to take a second. Only the time that a site spends unreacted is counted, so a rate can exceed that step's. A reaction with no barrier, whose product lies below the bound molecule, is taken straight from the gas, with no wait as that molecule, so its rate is an upper limit. A layer's group that leaves as a molecule counts as lost only once it's in the gas. An H atom that splits off an arriving molecule on a metal is assumed not to return. The rate includes the wait for a molecule, so it can't exceed the collisions, and methods that all reach that limit may still differ on the barrier. Tunnelling, other conformers and a weakly bound molecule's free gliding are left out, so the spread isn't the whole error. These are single steps on an ideal face, and not rates of growth.", "celsius": [150, 250, 350], "pressures_Pa": {"precursor": 10, "inhibitor": 100, "co-reactant": 100}}, "surfaces": {"Mo(110)": {"is": "bare Mo(110)", "work_function_eV": {"r²SCAN+rVV10": 4.74}}, "Si₃N₄": {"is": "amorphous Si₃N₄ with 4.3 NH₂ and 4.3 NH per nm²", "note": "This is one patch of 1.2 nm² of one glass, whose sites differ from each other and from other patches'. Its top has tetrahedra that share an edge, which may be unusually reactive.", "slab's_band_edges_from_the_vacuum_eV": {"r²SCAN+rVV10": {"highest_filled": -4.53, "lowest_empty": -0.76}, "HSE06-D3(BJ)": {"highest_filled": -5.15, "lowest_empty": -0.75}}}}, "precursor_on_the_clean_surfaces": {"Mo(110)": {"cell": "1.12 nm², 64 atoms before the gas, 3×3 k-points and 540 eV", "doubts": ["Some of these results are doubtful; see the notes after them."], "whole_molecule": {"held_by": "4 bonds between its Mo and the face's Mo, 10 bonds between its C and the face's Mo and 4 bonds between its O and the face's Mo", "shortest_distances_Å": {"its Mo to the face's Mo": 2.72, "its C to the face's Mo": 2.2, "its O to the face's Mo": 2.12}, "its_most_stretched_bond": "Mo–C, by 48%", "bader_charge_of_the_bound_molecule_e": -2.9, "binding_energy_eV": {"r²SCAN+rVV10": -5.95, "rev-vdW-DF2": -5.33, "optB88-vdW": -4.95, "spread": "1.00 eV (17%)"}, "vibrations": "calculated", "desorption": {"log10_prefactor_per_second_at_250_C": 20.7, "log10_rate_constant_per_second": {"r²SCAN+rVV10": [-52.1, -38.1, -28.7], "rev-vdW-DF2": [-44.7, -32.1, -23.7], "optB88-vdW": [-40.2, -28.5, -20.6], "spread": [11.9, 9.6, 8.1]}}}, "fastest_reaction_by_r²SCAN+rVV10_at_250_C": {"equation": "Mo(cht)(CO)₃ → Mo(cht)(CO)₂* + CO*", "doubts": ["Some of these results are doubtful; see the notes after them."], "sort": "scission of its Mo–CO bond", "lengths_at_its_top_Å": {"Mo–C, parting": 2.58}, "bader_charge_of_the_gas's_atoms_at_its_end_e": -3.26, "reaction_energy_eV": {"r²SCAN+rVV10": -6.26, "rev-vdW-DF2": -5.57, "optB88-vdW": -5.29, "spread": "0.97 eV (15%)"}, "vibrations": "calculated", "log10_prefactor_per_second_at_250_C": 12.4, "notes_on_the_results": {"doubts": ["By r²SCAN+rVV10 at 250 °C its product mostly falls back, so its rate rests on the assumed further step, and would be higher if that is quicker, as when its parts move apart on the metal or one of them desorbs.", "One of its bonds parts where no saddle was located, so its saddle is that of another stage.", "Its reaction energy is that of a lower form of the product, to which no way was calculated."]}}, "notes_on_the_results": {"doubts": ["The bound molecule has a bond far longer than in the gas (Mo–C, by 48%), so it's only loosely called whole. Its binding, and the barriers that count from it, are those of a molecule that has already opened or partly come apart."]}}}, "inhibitor_on_the_clean_surfaces": {"Mo(110)": {"cell": "1.12 nm², 64 atoms before the gas, 3×3 k-points and 540 eV", "doubts": ["Some of these results are doubtful; see the notes after them."], "whole_molecule": {"held_by": "2 bonds between its Si and the face's Mo and 4 bonds between its O and the face's Mo", "shortest_distances_Å": {"its Si to the face's Mo": 2.6, "its O to the face's Mo": 2.15}, "its_most_stretched_bond": "Si–O, by 22%", "bader_charge_of_the_bound_molecule_e": -0.93, "binding_energy_eV": {"r²SCAN+rVV10": -2.03, "rev-vdW-DF2": -1.76, "optB88-vdW": -1.78, "spread": "0.27 eV (13%)"}, "vibrations": "calculated", "desorption": {"log10_prefactor_per_second_at_250_C": 21.5, "log10_rate_constant_per_second": {"r²SCAN+rVV10": [-2.1, 2.4, 5.5], "rev-vdW-DF2": [1.1, 5.0, 7.6], "optB88-vdW": [0.9, 4.8, 7.5], "spread": [3.2, 2.6, 2.1]}}}, "fastest_reaction_by_r²SCAN+rVV10_at_250_C": {"equation": "Si(nPr)(OMe)₃ → Si(nPr)(OMe)₂* + OMe*", "doubts": ["Some of these results are doubtful; see the notes after them."], "sort": "scission of its Si–OMe bond", "lengths_at_its_top_Å": {"Si–O, parting": 2.57}, "bader_charge_of_the_gas's_atoms_at_its_end_e": -1.19, "reaction_energy_eV": {"r²SCAN+rVV10": -3.01, "rev-vdW-DF2": -2.73, "optB88-vdW": -2.78, "spread": "0.28 eV (9%)"}, "vibrations": "calculated", "notes_on_the_results": {"doubts": ["Another proposed path, which might be lower, came to nothing in DFT.", "Its reaction energy is that of a lower form of the product, to which no way was calculated."]}}, "other_reactions": [{"equation": "Si(nPr)(OMe)₃ → SiC₅H₁₃O₂* + CH₂O* + H*, in which further bonds part too", "doubts": ["Some of these results are doubtful; see the notes after them."], "r²SCAN+rVV10": {"reaction_energy_eV": -3.41}, "notes_on_the_results": {"doubts": ["Bonds other than its own changed too, and the energies include that.", "Its reaction energy is that of a lower form of the product, to which no way was calculated."]}}], "notes_on_the_results": {"doubts": ["The bound molecule has a bond far longer than in the gas (Si–O, by 22%), so it's only loosely called whole."]}}, "Si₃N₄": {"cell": "1.16 nm², 105 atoms before the gas, 1×1 k-points and 540 eV", "whole_molecule": {"held_by": "3 hydrogen bonds between its O and the face's H", "shortest_distances_Å": {"its O to the face's H": 2.13}, "bader_charge_of_the_bound_molecule_e": -0.01, "binding_energy_eV": {"r²SCAN+rVV10": -0.92, "rev-vdW-DF2": -0.81, "optB88-vdW": -1.1, "HSE06-D3(BJ)": -0.98, "ωB97M-V": -1.02, "spread": "0.29 eV (32%)"}, "vibrations": "calculated", "desorption": {"log10_prefactor_per_second_at_250_C": 19.6, "log10_rate_constant_per_second": {"r²SCAN+rVV10": [10.0, 11.8, 13.1], "rev-vdW-DF2": [11.3, 12.9, "at once"], "optB88-vdW": [7.8, 10.1, 11.6], "HSE06-D3(BJ)": [9.3, 11.3, 12.6], "ωB97M-V": [8.8, 10.9, 12.3], "spread": [3.5, 2.8, null]}}}, "fastest_reaction_by_r²SCAN+rVV10_at_250_C": {"equation": "N–H* + Si(nPr)(OMe)₃ → N–Si(nPr)(OMe)₂* + MeOH", "sort": "exchange of its OMe with the face's N–H", "lengths_at_its_top_Å": {"N–H, parting": 1.06, "Si–O, parting": 2.54, "H–O, forming": 1.56, "Si–N, forming": 1.83}, "reaction_energy_with_the_by_product_in_the_gas_eV": {"r²SCAN+rVV10": -0.14, "rev-vdW-DF2": -0.08, "optB88-vdW": -0.25, "HSE06-D3(BJ)": -0.33, "ωB97M-V": -0.2, "spread": "0.25 eV (179%)"}, "desorption_barrier_of_the_by_product_eV": {"r²SCAN+rVV10": 0.53, "rev-vdW-DF2": 0.48, "optB88-vdW": 0.59, "HSE06-D3(BJ)": 0.5, "ωB97M-V": 0.55, "spread": "0.11 eV (21%)"}, "vibrations": "calculated", "log10_prefactor_per_second_at_250_C": 10.9}}}, "inhibitor_layers": {"Mo(110)": {"form": "a layer of SiC₅H₁₃O₂ and CH₂O from Si(nPr)(OMe)₃, held by Si–Mo and O–Mo bonds (Si(nPr)(OMe)₃ → SiC₅H₁₃O₂* + CH₂O* + ½ H₂)", "doubts": ["Some of these results are doubtful; see the notes after them."], "molecules_in_the_cell": 3, "molecules_per_nm2": 2.0, "height_Å": 6.0, "bonds_to_the_face_of_its_largest_fragment": {"Si–Mo": {"for_each_molecule": 1.0, "mean_Å": 2.5}, "O–Mo": {"for_each_molecule": 1.7, "mean_Å": 2.25}}, "share_of_the_face_hidden_from_above": 0.97, "widest_opening_from_above_Å": 0.8, "widest_opening_with_one_missing_Å": 4.0, "energy_of_adding_the_first_eV": {"r²SCAN+rVV10": -2.9, "rev-vdW-DF2": -2.66, "optB88-vdW": -2.62, "spread": "0.28 eV (10%)"}, "loss_by_heat": {"equation": "C₅H₁₃O₂Si* → C₃H₇* + C₂H₆O₂Si*", "doubts": ["Some of these results are doubtful; see the notes after them."], "reaction_energy_eV": {"r²SCAN+rVV10": 0.28, "rev-vdW-DF2": 0.32, "optB88-vdW": 0.47, "spread": "0.19 eV (68%)"}, "vibrations": "calculated and estimated", "log10_rate_of_crossing_its_top_per_molecule_per_second": {"r²SCAN+rVV10": [3.3, 5.1, 6.4], "rev-vdW-DF2": [3.5, 5.3, 6.6], "optB88-vdW": [2.2, 4.3, 5.7], "spread": [1.3, 1.0, 0.9]}, "notes_on_the_results": {"doubts": ["By r²SCAN+rVV10 at 250 °C its product mostly falls back, so its rate of crossing is an upper limit on its decomposing by this path.", "A stretch of its way has no located saddle, and a higher one may lie there.", "In C₅H₁₃O₂Si* → C₃H₇* + C₂H₆O₂Si* nothing was followed to the gas. Its products lie where the path ended, which may be far above their lowest places. So the molecule may decompose nearly as fast as it crosses that top.", "Its molecules also rest on the face by a fully bonded N, O or S. Scissions at that atom weren't searched, so the layer may go far sooner than this."]}}, "loss_by_H₂": {"equation": "C₅H₁₃O₂Si* + H₂ → C₅H₁₄O₂Si + H*", "doubts": ["An estimate of a top's vibrations is raised by 0.07 eV at 500 K, which is the median excess of the calculated ones in like losses.", "Some of these results are doubtful; see the notes after them."], "reaction_energy_with_the_by_product_in_the_gas_eV": {"r²SCAN+rVV10": 1.07, "rev-vdW-DF2": 1.0, "optB88-vdW": 1.25, "spread": "0.25 eV (23%)"}, "vibrations": "calculated and estimated", "log10_rate_per_molecule_per_second": {"r²SCAN+rVV10": [-9.4, -6.3, -4.6], "rev-vdW-DF2": [-8.6, -6.1, -4.5], "optB88-vdW": [-8.5, -6.0, -4.4], "spread": [0.9, 0.3, 0.2]}, "notes_on_the_results": {"doubts": ["Its top has no imaginary vibration among the atoms that were moved, so it's very flat, or needs more of the face to move.", "Its saddle is very loose, or another motion's.", "A path with a saddle 1.15 eV lower was passed over, for its poorer product or its other stages.", "The layer is crowded, in that its weakest molecule gains 1.0 eV less than a lone one in r²SCAN+rVV10. Any one molecule's loss can relieve that, so a fast loss may only thin the layer."]}}, "notes_on_the_results": {"doubts": ["A lone molecule's first product reacted further as DFT relaxed it, and the layer is of what it became. In a crowded layer that might not happen.", "The program warned of the cell with 4 molecules (density in vacuum)."]}}, "Si₃N₄": {"no_layer": "No layer was built, since by r²SCAN+rVV10 the whole molecule leaves within a second even at 100 °C, and no reaction that was found would leave a lasting product within an hour at 1 kPa and up to 400 °C."}}, "precursor_on_a_full_layer": {"Mo(110)": {"note": "These take the layer as given, though r²SCAN+rVV10 doesn't show it to stay at 150 or 250 or 350 °C.", "cell": "1.54 nm², with 163 atoms in the slab and its layer, 2×2 k-points and a cutoff of 540 eV", "not_searched": ["The products of scission of its Mo–CO bond didn't keep their bonds as DFT relaxed them."], "whole_molecule": {"held_by": "no bond or hydrogen bond, going by distances", "shortest_distances_Å": {"its H to an inhibitor's H": 2.08}, "height_of_its_Mo_above_the_undisturbed_layer's_highest_heavy_atom_Å": 1.6, "bader_charge_of_the_bound_molecule_e": -0.03, "binding_energy_eV": {"r²SCAN+rVV10": -0.78, "rev-vdW-DF2": -0.66, "optB88-vdW": -0.94, "spread": "0.28 eV (36%)"}, "vibrations": "estimated", "desorption": {"log10_prefactor_per_second_at_250_C": 17.9, "log10_rate_constant_per_second": {"r²SCAN+rVV10": [10.0, 11.5, 12.6], "rev-vdW-DF2": [11.4, 12.7, "at once"], "optB88-vdW": [8.1, 10.0, 11.3], "spread": [3.3, 2.7, null]}}}, "other_reactions": [{"equation": "[CH₂O]* + Mo(cht)(CO)₃ → [CH₂O]Mo(cht)(CO)₂* + CO, where the inhibitor's group is in square brackets", "r²SCAN+rVV10": {"reaction_energy_with_the_by_product_in_the_gas_eV": 2.45}, "notes_on_the_results": {"doubts": ["It rises to its products, with no saddle."]}}], "notes_on_the_results": {"doubts": ["The whole precursor binds more strongly once it has entered between the inhibitors, which is listed as a reaction."]}}}, "precursor_on_a_layer_with_one_molecule_missing": {"Mo(110)": {"note": "These take the layer as given, though r²SCAN+rVV10 doesn't show it to stay at 150 or 250 or 350 °C.", "cell": "1.54 nm², with 138 atoms in the slab and its layer, 2×2 k-points and a cutoff of 540 eV", "not_searched": ["No further reaction was searched, since in the learned potential the precursor reacts freely with the face itself."], "whole_molecule": {"held_by": "bonding of its C to the face's Mo", "shortest_distances_Å": {"its C to the face's Mo": 2.26}, "height_of_its_Mo_above_the_undisturbed_layer's_highest_heavy_atom_Å": -1.1, "bader_charge_of_the_bound_molecule_e": -1.66, "binding_energy_eV": {"r²SCAN+rVV10": -2.5, "rev-vdW-DF2": -2.06, "optB88-vdW": -2.02, "spread": "0.48 eV (19%)"}, "vibrations": "estimated", "desorption": {"log10_prefactor_per_second_at_250_C": 19.2, "log10_rate_constant_per_second": {"r²SCAN+rVV10": [-10.7, -4.9, -1.1], "rev-vdW-DF2": [-5.4, -0.7, 2.5], "optB88-vdW": [-5.0, -0.3, 2.8], "spread": [5.7, 4.6, 3.9]}}}, "fastest_reaction_by_r²SCAN+rVV10_at_250_C": {"equation": "Mo(cht)(CO)₃ → Mo(cht)(CO)₂* + CO*", "doubts": ["Some of these results are doubtful; see the notes after them."], "sort": "scission of its Mo–CO bond", "lengths_at_its_top_Å": {"Mo–C, parting": 2.92}, "reaction_energy_eV": {"r²SCAN+rVV10": -5.96, "rev-vdW-DF2": -5.34, "optB88-vdW": -5.2, "spread": "0.76 eV (13%)"}, "vibrations": "estimated", "notes_on_the_results": {"doubts": ["Its saddle wasn't followed down to the reactants and the products.", "The search moved inhibitors by up to 2.6 Å across the face, and the energies include that. No barrier to those moves was calculated, so the layer may block more than this shows."]}}, "other_reactions": [{"equation": "Mo(cht)(CO)₃ → its products* (Mo–C parted)", "doubts": ["Some of these results are doubtful; see the notes after them."], "r²SCAN+rVV10": {"reaction_energy_eV": -5.84}, "notes_on_the_results": {"doubts": ["No barrier was found.", "That nothing hinders its way from the gas is the learned potential's finding alone.", "The search moved inhibitors by up to 2.6 Å across the face, and the energies include that. No barrier to those moves was calculated, so the layer may block more than this shows."]}}]}}, "comparison": {"about": "These are calculated steps on ideal slabs, and no forecast of whether or where a film grows, even where the methods agree. A rule that we built on such steps called 22 of 50 published cases of selective deposition rightly (44%), where always saying “no selectivity” gets 25. What follows comes from the same states as the rates above. The precursor's uptake is how often an empty site gains it for at least a second. Where the bound molecule stays that long, every collision is assumed to count, less any that a calculated saddle before that state turns back. Otherwise it's the collisions times the chance of its likeliest reaction that leaves its central atom there. It has a range where a product can fall back or carry that atom off, or where the whole molecule, if it ignored its neighbours, would fill most sites but leaves within a second, as the further step that uses that state up takes a second or no time. Where r²SCAN+rVV10 has a by-product leave within that second, its calculated exit is the further step, and gives no range. By our own criterion the inhibitor stays where a lone molecule takes the layer's form within 100 s at 100 Pa, and then can't return to the gas within a second. A form that loses an H to a metal, or an acidic one to a bare metallic nitride's N or a metal's adsorbed O (whose hop to the metal is assumed), stays instead unless it's over 0.2 eV uphill in free energy, with that H adsorbed or gone as H₂ at 0.1 Pa, and always where we lack the H's energy. The layer is then taken to be complete, unless heat removes one of its molecules, or takes one over the top of a scission on a metal (other than a β hydrogen's), within a second, which may only thin it, and the precursor then has no rate. Nor has it where a form that wouldn't last crosses such a top, or loses one of two fragments other than H, sooner than it returns to the gas. Otherwise, where no form stays the surface is taken to be clean, though a few molecules may still break there, and where only another form does, whose layer wasn't calculated, the precursor has no rate. A layer is full by our own cut-off on what a further molecule gains, and a missing molecule's site is as it was before the inhibitor came. Further bonds, cross-links and reactions of a molecule's leftover ligands are left out, and only a few sorts of loss were searched. A form that has given off a by-product is assumed not to return, though on a hydroxylated oxide it might, by taking a neighbouring OH's proton.", "the_inhibitor's_fate": {"Mo(110)": {"note": "These leave out a possible way of decomposing, which wasn't searched.", "r²SCAN+rVV10": ["thins or decomposes", "thins or decomposes", "thins or decomposes"], "rev-vdW-DF2": ["thins or decomposes", "thins or decomposes", "thins or decomposes"], "optB88-vdW": ["thins or decomposes", "thins or decomposes", "thins or decomposes"]}, "Si₃N₄": {"r²SCAN+rVV10": ["reacts too slowly to stay", "reacts too slowly to stay", "reacts too slowly to stay"], "rev-vdW-DF2": ["reacts too slowly to stay", "reacts too slowly to stay", "reacts too slowly to stay"], "optB88-vdW": ["reacts too slowly to stay", "reacts too slowly to stay", "reacts too slowly to stay"], "HSE06-D3(BJ)": ["reacts too slowly to stay", "reacts too slowly to stay", "reacts too slowly to stay"], "ωB97M-V": ["reacts too slowly to stay", "reacts too slowly to stay", "reacts too slowly to stay"]}}, "log10_of_the_precursor's_uptake_on_Mo(110)_over_that_on_Si₃N₄": {"without the inhibitor": {"r²SCAN+rVV10": ["6.9 to 13.5", "6.8 to 12.0", "6.7 to 11.0"], "rev-vdW-DF2": ["7.5 to 15.4", "7.3 to 13.5", "7.2 to 12.2"], "optB88-vdW": ["4.8 to 12.3", "5.1 to 11.0", "5.3 to 10.1"], "spread": [3.1, 2.5, 2.1]}}, "at_250_C": {"the inhibitor": "By r²SCAN+rVV10, on Mo(110) the inhibitor thins or decomposes, and on Si₃N₄ it reacts too slowly to stay. On Mo(110) heat breaks up a better-held molecule of the layer in very roughly 10^-5 s (C₅H₁₃O₂Si* → C₃H₇* + C₂H₆O₂Si*, +0.3 eV), though its fragments may rejoin. What that leaves can differ from the calculated gap. On Mo(110) the layer is of what a lone molecule went on to become (Si(nPr)(OMe)₃ → SiC₅H₁₃O₂* + CH₂O* + ½ H₂) after scission of one of its C–H bonds, which might not happen in a crowd.", "without the inhibitor": "By r²SCAN+rVV10, on Mo(110) the precursor binds by 5.9 eV and stays, and is assumed to be taken up at every collision, which is an upper limit, as any barrier on its way in is left out. On Mo(110) its bound state already has a bond far longer than in the gas, and so is partly reacted. On Si₃N₄ the precursor is taken up by reacting (Mo(cht)(CO)₃ → Mo(cht)(CO)₂* + CO), at about 10^-8 s⁻¹, or at very roughly 10^-3 s⁻¹ if the product of another path (N–H* + Mo(cht)(CO)₃ → N–Mo(CO)₃(cht·H)*), which can fall back, is used up at once. Its calculated uptake is at least tenfold faster on Mo(110) by all 3 methods."}}, "run_times": {"about": "Measured hours of all the calculations that this pair draws on, most of which other records share. A card is a GPU.", "programs": ["dft", "dft", "PET-MAD-S 1.6.0", "simple-dftd3 1.7"], "r²SCAN+rVV10": {"core_hours": 2335.17, "card_hours": 0.81}, "rev-vdW-DF2": {"core_hours": 233.9}, "optB88-vdW": {"core_hours": 178.9}, "HSE06-D3(BJ)": {"core_hours": 2.06, "card_hours": 0.08}, "ωB97M-V": {"core_hours": 11.38, "card_hours": 0.15}, "searches, and other runs": {"core_hours": 462.58, "card_hours": 0.21}}}